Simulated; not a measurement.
{"formula": "Li4CoPoO6", "space_group": "C2", "property": "effective masses", "method": {"name": "r²SCAN+U without spin–orbit coupling or phonons, as the bare bands' conductivity masses, averaged over each edge's carriers at 300 K", "program": "The DFT code and BoltzTraP2 26.3.1", "known_error": "We have no test on magnets, whose masses depend strongly on the functional and the U."}, "notes": ["A carrier's mass is the harmonic mean over directions.", "The distance to the next band is the least at one k-point, among the states within 0.1 eV of the edge.", "Spin–orbit coupling on its heavy atoms can change the masses markedly.", "The moments are held in their order, which a real crystal may have lost at 300 K. Another order, even of nearly the same energy, can halve or double a heavy mass.", "These masses can depend strongly on the U, and with the same U two codes differed by a quarter in one of our tests. Real carriers in such a crystal may hop as small polarons, which are left out.", "The remaining notes are on the crystal's structure and ground state.", "Nearly all the compounds of Po from which the hull is built are copies of like elements' compounds, so a missing competing phase is likelier than usual.", "In our tests on oxides, the gap in r²SCAN with a U missed measured ones by 0.5 eV on average, and was about as often too wide as too narrow.", "r²SCAN+U can choose the wrong magnetic order, or give one to a crystal that really has none."], "values": {"electron_mass_mₑ": 0.81, "electron_masses_by_direction_mₑ": {"at 4° from [101]": 0.62, "along b": 0.95, "at 5° from [10−1]": 1.0}, "electron_density_of_states_mass_mₑ": 0.79, "effective_density_of_conduction_states_at_300_K_per_cm3": 1.8e+19, "distance_to_the_next_conduction_band_of_its_spin_eV": 0.49, "hole_mass_mₑ": 3.0, "hole_masses_by_direction_mₑ": {"along b": 1.6, "at 6° from a": 3.3, "at 6° from the normal to the ab plane": 13}, "hole_density_of_states_mass_mₑ": 3.4, "effective_density_of_valence_states_at_300_K_per_cm3": 1.5e+20, "distance_to_the_next_valence_band_of_its_spin_eV": 0.16}, "structure": {"cell": {"a": 5.264, "b": 9.125, "c": 5.201, "beta": 109.86}, "sites": [["Li", "2a", 0, 0, 0], ["Li", "2a", 0, 0.3277, 0], ["Li", "2a", 0, 0.6483, 0], ["Li", "2b", 0, 0.4902, 0.5], ["Co", "2b", 0, 0.1577, 0.5], ["Po", "2b", 0, 0.8249, 0.5], ["O", "4c", 0.2313, 0.9868, 0.7425], ["O", "4c", 0.2448, 0.6662, 0.7391], ["O", "4c", 0.2419, 0.8211, 0.2662]], "relaxed_in": "r²SCAN+U (U = 2.3 eV on Co)", "starting_structure": "a guess, made by putting other elements into another crystal's structure, with its cell estimated from like compounds, by learned potentials and a fit to DFT's volumes"}, "ground_state": {"method": "r²SCAN+U", "program": "dft", "energy_above_hull_meV_per_atom": 41, "magnetic_order": "antiferromagnetic"}, "notes_on_the_results": {"notes": ["The magnetic cell is twice as large as the crystal's primitive cell. That folds the bands, so the next band can be the same one, brought from another wavevector."]}, "run_times": {"this_property": ["r²SCAN+U single point with band energies, 5 runs (24 atoms, 144 k-points, spin-polarised): from 64 s (bands at 76 k-points) to 3.0 min (bands at 303 k-points) on 16 vCPUs (Intel Xeon), summing to 12 min.", "BoltzTraP2, band interpolation and Boltzmann transport (24 atoms, 10 bands, 567 irreducible k-points): 6 s on 4 vCPUs (AMD EPYC).", "Together these used 3.2 vCPU-hours."]}}